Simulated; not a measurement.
{"formula": "Cu2ZnGeSe4", "space_group": "I-42m", "property": "point defect", "of": {"defect": "Li on Zn's site"}, "method": {"name": "r²SCAN supercell at one k-point, searched from several starting structures in PBEsol, corrected for its size, and set against HSE06's band edges, with the energies of the states that are stable or nearly so from a larger supercell of 128 atoms", "program": "VASP 6.6.1, with our DFT code for the band edges and the permittivity, and pydefect 0.10.1 for the correction", "known_error": "Twenty-four acceptors' levels were 0.26 eV from measured ones on average, and mostly too deep; formation energies were 0.5 eV off for Schottky and Frenkel pairs, nearly all in halides, and a like calculation of neutral oxygen vacancies was 0.8 eV off; those tests had no larger supercell and no host whose gap r²SCAN closes."}, "notes": ["Only the nearest neighbours are listed, so longer bonds may be left out.", "The remaining notes are on the crystal's structure and ground state.", "Another structure of this formula, one from our own calculations in space group I-4, lies 5 meV per atom below the crystal.", "r²SCAN puts Cu's and Ag's filled d levels too high, so such a compound's gap is typically 0.6 to 1.1 eV too narrow, and can close."], "caution": "Some of these results are doubtful; see the notes after them.", "values": {"host_band_gap_eV": 0.8, "stable_charges": [0, -1], "transition_levels": [{"charges": "0/-1", "above_valence_band_eV": 0.04, "below_conduction_band_eV": 0.76, "kind": "shallow acceptor"}], "formation_energy_with_fermi_level_at_valence_band_top_eV": {"0": 0.53, "-1": 0.57}, "formation_energy_with_fermi_level_in_mid_gap_eV": 0.17, "growth_for_these_energies": {"favours_the_defect": "most", "chemical_potentials_from_elements_at_0_K_eV": {"Li": -2.08, "Zn": -1.23}, "in_equilibrium_with": ["the phases into which the crystal would decompose, in its place", "solid ZnSe from the Materials Project", "solid Cu₅Ge₂Se₇ (structure by analogy)", "solid Li₂ZnGeSe₄"]}}, "structure": {"cell": {"a": 5.58, "c": 11.187}, "sites": [["Cu", "4d", 0, 0.5, 0.25], ["Zn", "2a", 0, 0, 0], ["Ge", "2b", 0, 0, 0.5], ["Se", "8i", 0.2451, 0.2451, 0.3709]], "relaxed_in": "r²SCAN", "starting_structure": "a calculated one from the Materials Project"}, "ground_state": {"method": "r²SCAN", "program": "our DFT code", "energy_above_hull_meV_per_atom": 8, "magnetic_order": "none"}, "notes_on_the_results": {"notes": ["Charges from +1 to −1 were calculated, in a supercell of 48 atoms whose images lie 10.4 Å apart. There, at one mean-value k-point, away from Γ, VASP relaxed seven defect structures with PBEsol, and then, with r²SCAN, the best at each charge that the defect held. A relaxation stops, often at its first step in the second functional, once it is predicted to gain under 4 meV more in the first or 8 meV in the second, and that gain is counted. One that runs out of steps may have up to 50 meV left. The size correction (after Kumagai and Oba) uses a static permittivity of 12.8 to 13.3 by axis, from our DFT code's perturbation theory with r²SCAN. That functional gives this crystal a direct gap of only 0.09 eV, so the permittivity is a rough one, from a coarse k-mesh that avoids the points of high symmetry.", "Aligned by the mean electrostatic potential, HSE06's valence-band top lies 0.54 eV below r²SCAN's, and its conduction-band bottom 0.16 eV above r²SCAN's, whose gap is 0.10 eV with the supercell's settings. Unless it is said below, a deep level stays put while those edges move, so its depth changes by that edge's shift.", "With r²SCAN, VASP also relaxed the states that are stable or nearly so in a larger supercell, of 128 atoms whose images lie 15.8 Å apart, and corrected them likewise. That changed their energies by −0.01 eV at −1. The results include those changes, while the structures and any other state's energy are the first cell's. Counting from the valence-band top, the first cell alone gave (0/−1) shallow, about 0.04 eV from the valence-band top by a hydrogen-like model.", "The level (0/−1) is shallow: no deeper state of its hole was found by a search that began in PBEsol, and a hydrogen-like model with a calculated band mass of 0.5 free-electron masses binds it by roughly 0.04 eV.", "At a charge of −1, it has 4 Se at 2.52 Å, where Zn had 4 Se at 2.48 Å.", "These energies put the crystal 8 meV per atom above its competing phases of other formulas, which is within the functional's error, so it is taken as level with them, which narrows the chemical potentials' range or fixes them.", "With the Fermi level less than 0.24 eV below the conduction-band bottom its energy is below zero, so it would form until it had pushed the Fermi level back."]}, "run_times": {"this_property": ["Our DFT code, r²SCAN single point (8 atoms, 75 k-points): 7 s on 4 vCPUs (AMD EPYC).", "Our DFT code, HSE06 single point with band energies, 2 runs (8 atoms, 5×5×5 k-mesh): 74 s (bands at 2 k-points) and 80 s (bands at 3 k-points) on 16 vCPUs (AMD EPYC).", "Our DFT code, HSE06 single point (8 atoms, 5×5×5 k-mesh): 39 s on 16 vCPUs (AMD EPYC).", "Our DFT code, r²SCAN single point with band energies (8 atoms, 147 k-points, bands at 4 k-points): 9 s on 4 vCPUs (AMD EPYC).", "Our DFT code, r²SCAN DFPT permittivity and Born charges with their ground state (8 atoms, 75 k-points): 11 min on 4 vCPUs (AMD EPYC).", "Our DFT code, r²SCAN DFPT Γ-point phonons with their ground state (8 atoms, 75 k-points): 12 min on 16 vCPUs (AMD EPYC).", "pydefect, finite-size charge corrections, 7 runs: 2 to 3 s each on 4 vCPUs (AMD EPYC), summing to 18 s.", "Its runs, timed or not, include those on the perfect crystal, and any on an element, but not those behind its hull of competing phases."]}}